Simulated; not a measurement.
{"property": "hyperfine couplings of a paramagnetic defect, as ESR and ENDOR would see them", "host": "diamond", "formula": "C", "defect": "a vacancy of C next to a vacancy of C", "symbol": "v_C–v_C", "charge": 0, "spin_S": "1", "method": "Every coupling is calculated by DFT, and not measured, in the plane-wave PAW program VASP 6.6.1 (a patched build), with the tensors as in Szász, Hornos, Marsman and Gali (Phys. Rev. B 88, 075202). Each is under its method's name: the screened hybrid HSE06; DD-PBE0, an unscreened hybrid with a share of 1/ε∞ = 0.173 of exact exchange (with ε∞ from r²SCAN in our DFT code); the meta-GGA r²SCAN; or the GGA PBEsol. With less exact exchange a trapped carrier tends to spread further. The cell has 216 sites, on r²SCAN's lattice from our DFT code, with the Γ point alone, a cutoff of 400 eV and the PAW files C. The starting structure and the spin came from an earlier search over sites, shapes and spins, in r²SCAN and HSE06 in our DFT code. HSE06 relaxed it at that spin, aiming at forces under 0.05 eV/Å. Each method was then made self-consistent at that one structure and spin, from HSE06's orbitals. The contact term includes VASP's perturbative term for the core's polarisation at C, which VASP finds with a GGA's potential in every method. The calculation is scalar-relativistic, with no spin–orbit coupling, and so has no g shift and no orbital term. It has no vibrations either. Nuclear spins, moments and abundances are from EasySpin's table, after Stone (IAEA INDC(NDS)-0658 and 0650).", "lab_check": "For nuclei other than transition-metal guests' own, the method passed its check against 73 measured couplings of 45 centres: HSE06's median error in a coupling's size was 7%, with 65 within 30%. DD-PBE0's was 7%, r²SCAN's 10% and PBEsol's 19%. HSE06's median error in 16 measured quadrupole couplings' sizes was 8%, and 58 of 71 centres had the point group of their source's model. Signs weren't checked, and many of the measured values were read from abstracts or from others' tables. Another 8 measured centres have no finished calculation.", "known_error": "In tests in HSE06 on a few centres, the largest coupling of the atom with the most spin changed by up to 7% in a cell twice as large (5 centres, in SiC, AlN, Si₃N₄ and HfO₂), by up to 3% with a higher cutoff and finer grids (9 centres), and by under 1% when relaxed further (10). In the first two of those tests, weaker couplings changed by up to 11% and 6%. All of those were at the Γ point. For five more centres in smaller cells of InGaZnO₄, In₂O₃ and ZnO, three of them at a mean-value point, the higher cutoff and finer grids changed none by over 4%. In narrower gaps the spin reaches further, and the errors are larger: for Se⁺ in Si, in PBEsol, 512 sites on a mesh changed the nearest Si's coupling by about 20%, and a weaker one by over a factor of two. Each PAW file was tested on a few small radicals or free ions, against all-electron X2C in PySCF in the same functional, with the coupling's operator by our own code. Each isotope below has VASP's error in a for the worst test with s-like spin, and for the worst with pure p or d spin, whose a comes from polarisation alone, where there was such a test. Those errors are percentages of the all-electron HSE06 value, and a positive one lies on the side away from zero. With p or d spin, much of r²SCAN's and PBEsol's difference from HSE06 in a is this error in the core's treatment, so b and the atoms' spins compare the functionals more fairly. The field gradients weren't tested in that way. Quadrupole couplings of B, Zn, Ga, Ge and In may be somewhat off. Searching 61 defects again, with three times the random moves, found a lower state at 7 of their 183 stable charges (4%).", "definitions": "Couplings are for H = S·A·I, with the state's whole spin S, and include the sign of the isotope's magnetic moment. The isotropic part a is the contact term. The axial part b is half of the dipolar principal value of largest size, so an axial tensor has a + 2b along its axis and a − b across it. At g = 2, 28.0 MHz splits a line by 1 mT. Vzz is the electric field gradient's principal value of largest size, and η is |Vxx − Vyy|/|Vzz|. In the methods other than HSE06, b and Vzz are from the principal values whose axes lie nearest to HSE06's. An atom's spin is the net spin, in electrons, of all the space that is nearer to it than to any other atom, so a vacancy's is shared among its neighbours. The parts by angular momentum are those within its PAW sphere, which misses much of a diffuse orbital and can take in some of a neighbour's. Places are in Å from the defect's middle. They and the axes are in the Cartesian frame of the primitive cell below. A small v is a vacancy.", "notes": ["Another state, with Sz = 0, was relaxed too, and in HSE06 lies 0.00 eV above this one, which is too close to tell which is the ground state. That one has opposed spins, and so is a mixture of spin states, whose own energies usually lie further apart.", "In HSE06 the opposed spins add to -0.83, with up to -0.35 on one atom. If that is a further unpaired electron, and not just polarisation, one determinant isn't a pure spin state, and these couplings lack the projection on to one, which can change them by a third or more."], "structure_in_HSE06": {"in_words": "A 4-fold site of C is empty. A 4-fold site of C is empty. The two empty sites are 1.54 Å apart.", "atoms_as_element_x_y_z_spin": ["C 1.38 1.38 0.46 -0.35", "C -1.38 0.46 1.38 -0.35", "C -0.50 1.42 -1.38 0.55", "C 0.51 -1.38 1.42 0.55", "C -1.43 -1.39 -0.50 0.59", "C 1.43 -0.51 -1.39 0.59"]}, "spin_on_all_atoms_by_element": {"HSE06": {"C": 2.0}, "DD-PBE0": {"C": 2.0}, "r²SCAN": {"C": 2.0}, "PBEsol": {"C": 2.0}}, "isotopes": {"¹³C": {"I": "1/2", "γ/2π_MHz/T": 10.708, "natural_abundance_percent": 1.07, "tests_on_radicals": {"with s-like spin": {"all_electron_a_in_HSE06_MHz": 288, "VASP's_error_percent": {"HSE06": 1, "r²SCAN": 9, "PBEsol": 5}}, "with pure p spin": {"all_electron_a_in_HSE06_MHz": 83.2, "VASP's_error_percent": {"HSE06": 5, "r²SCAN": 40, "PBEsol": 19}}, "VASP's_error_in_b_in_HSE06_percent": 3}}}, "about_the_shells": "No symmetry was imposed on the runs. The approximate point group has those of the crystal's operations that keep the nearby atoms within 0.07 Å (0.2 Å in a flexible network, if its bonds match), and the main spins and their couplings within 15%, in HSE06 or on a mesh if one was run. Spins and tensors are averaged over it, since the supercell and its k-point often have less symmetry than the defect. Where they split like nuclei by more than that, the group found is too low. A shell is the nuclei of one element that lie about as far from the defect's middle and whose principal values match within about 5% of the largest, by symmetry or by chance. Its values are their mean, and its place, neighbours and axis are those of one of them. Only the defect's own atoms, those with the most spin and the most strongly coupled are given, and none that lies nearly as close to the defect's image in the next cell. The values are for one frozen structure, whose spin can be gathered on fewer atoms than ESR finds. A real centre that hops or tunnels between like distortions shows their average, and one on another of the host's sites may differ.", "approximate_point_group": "C2", "shells": [{"nucleus": "¹³C", "count": 2, "role": "the one with the most spin in HSE06", "place_Å": "-1.43 -1.39 -0.50", "neighbours": "3 C at 1.49 to 1.51 Å", "spin_on_each_atom": {"HSE06": 0.59, "DD-PBE0": 0.551, "r²SCAN": 0.581, "PBEsol": 0.336}, "spin_in_its_sphere_in_HSE06": {"s": 0.041, "p": 0.338}, "isotropic_a_MHz": {"HSE06": 109, "DD-PBE0": 103, "r²SCAN": 128, "PBEsol": 68.3}, "core's_part_of_a_in_HSE06_MHz": -34.7, "axial_b_MHz": {"HSE06": 30.5, "DD-PBE0": 28.8, "r²SCAN": 31.1, "PBEsol": 17.6}, "principal_values_in_HSE06_MHz": [170, 78.7, 78.1], "axis_of_b_in_HSE06": "0.58 0.57 0.58"}, {"nucleus": "¹³C", "count": 2, "place_Å": "-0.50 1.42 -1.38", "from_the_nearest_atom_with_the_most_spin_Å": 2.73, "neighbours": "3 C at 1.49 to 1.51 Å", "spin_on_each_atom": {"HSE06": 0.549, "DD-PBE0": 0.485, "r²SCAN": 0.527, "PBEsol": 0.264}, "spin_in_its_sphere_in_HSE06": {"s": 0.038, "p": 0.313}, "isotropic_a_MHz": {"HSE06": 102, "DD-PBE0": 90.9, "r²SCAN": 118, "PBEsol": 56.6}, "core's_part_of_a_in_HSE06_MHz": -32.1, "axial_b_MHz": {"HSE06": 28.3, "DD-PBE0": 25.3, "r²SCAN": 28.2, "PBEsol": 13.7}, "principal_values_in_HSE06_MHz": [158, 73.7, 73.3], "axis_of_b_in_HSE06": "0.58 -0.58 0.57"}, {"nucleus": "¹³C", "count": 2, "place_Å": "-1.38 0.46 1.38", "from_the_nearest_atom_with_the_most_spin_Å": 2.64, "neighbours": "3 C at 1.50 to 1.51 Å", "spin_on_each_atom": {"HSE06": -0.351, "DD-PBE0": -0.253, "r²SCAN": -0.307, "PBEsol": 0.158}, "spin_in_its_sphere_in_HSE06": {"s": -0.022, "p": -0.203}, "isotropic_a_MHz": {"HSE06": -53.8, "DD-PBE0": -34.0, "r²SCAN": -52.7, "PBEsol": 45.3}, "core's_part_of_a_in_HSE06_MHz": 20.9, "axial_b_MHz": {"HSE06": -17.7, "DD-PBE0": -12.9, "r²SCAN": -16.0, "PBEsol": 8.03}, "principal_values_in_HSE06_MHz": [-89.1, -36.5, -35.8], "axis_of_b_in_HSE06": "-0.58 0.58 0.57"}, {"nucleus": "¹³C", "count": 2, "place_Å": "-3.13 -3.12 -0.44", "from_the_nearest_atom_with_the_most_spin_Å": 2.43, "neighbours": "4 C at 1.54 to 1.55 Å", "spin_on_each_atom": {"HSE06": 0.033, "DD-PBE0": 0.031, "r²SCAN": 0.034, "PBEsol": 0.019}, "spin_in_its_sphere_in_HSE06": {"s": 0.005, "p": 0.021}, "isotropic_a_MHz": {"HSE06": 14.8, "DD-PBE0": 13.9, "r²SCAN": 16.1, "PBEsol": 8.56}, "core's_part_of_a_in_HSE06_MHz": -2.03, "axial_b_MHz": {"HSE06": 2.16, "DD-PBE0": 2.02, "r²SCAN": 2.19, "PBEsol": 1.2}, "principal_values_in_HSE06_MHz": [19.1, 12.7, 12.6], "axis_of_b_in_HSE06": "0.61 0.59 0.53"}, {"nucleus": "¹³C", "count": 6, "place_Å": "-3.12 -1.33 -2.23", "from_the_nearest_atom_with_the_most_spin_Å": 2.43, "neighbours": "4 C at 1.53 to 1.55 Å", "spin_on_each_atom": {"HSE06": 0.033, "DD-PBE0": 0.03, "r²SCAN": 0.033, "PBEsol": 0.018}, "spin_in_its_sphere_in_HSE06": {"s": 0.004, "p": 0.021}, "isotropic_a_MHz": {"HSE06": 14.4, "DD-PBE0": 13.3, "r²SCAN": 15.6, "PBEsol": 8.71}, "core's_part_of_a_in_HSE06_MHz": -1.98, "axial_b_MHz": {"HSE06": 2.17, "DD-PBE0": 2.02, "r²SCAN": 2.19, "PBEsol": 1.19}, "principal_values_in_HSE06_MHz": [18.7, 12.2, 12.1], "axis_of_b_in_HSE06": "0.63 0.52 0.58"}, {"nucleus": "¹³C", "count": 2, "place_Å": "-0.45 3.13 -3.12", "from_the_nearest_atom_with_the_most_spin_Å": 4.44, "neighbours": "4 C at 1.54 to 1.55 Å", "spin_on_each_atom": {"HSE06": 0.031, "DD-PBE0": 0.027, "r²SCAN": 0.031, "PBEsol": 0.015}, "spin_in_its_sphere_in_HSE06": {"s": 0.004, "p": 0.02}, "isotropic_a_MHz": {"HSE06": 13.5, "DD-PBE0": 11.9, "r²SCAN": 14.3, "PBEsol": 6.66}, "core's_part_of_a_in_HSE06_MHz": -1.9, "axial_b_MHz": {"HSE06": 2.0, "DD-PBE0": 1.77, "r²SCAN": 1.97, "PBEsol": 0.91}, "principal_values_in_HSE06_MHz": [17.5, 11.6, 11.4], "axis_of_b_in_HSE06": "-0.53 0.62 -0.58"}, {"nucleus": "¹³C", "count": 2, "place_Å": "2.23 -3.11 1.34", "from_the_nearest_atom_with_the_most_spin_Å": 3.86, "neighbours": "4 C at 1.54 to 1.57 Å", "spin_on_each_atom": {"HSE06": 0.029, "DD-PBE0": 0.026, "r²SCAN": 0.028, "PBEsol": 0.015}, "spin_in_its_sphere_in_HSE06": {"s": 0.004, "p": 0.018}, "isotropic_a_MHz": {"HSE06": 12.6, "DD-PBE0": 11.2, "r²SCAN": 13.4, "PBEsol": 7.33}, "core's_part_of_a_in_HSE06_MHz": -1.73, "axial_b_MHz": {"HSE06": 1.97, "DD-PBE0": 1.74, "r²SCAN": 1.93, "PBEsol": 0.98}, "principal_values_in_HSE06_MHz": [16.5, 10.7, 10.5], "axis_of_b_in_HSE06": "-0.59 0.60 -0.54"}, {"nucleus": "¹³C", "count": 2, "place_Å": "-3.12 0.44 3.12", "from_the_nearest_atom_with_the_most_spin_Å": 4.4, "neighbours": "4 C at 1.54 to 1.56 Å", "spin_on_each_atom": {"HSE06": -0.023, "DD-PBE0": -0.018, "r²SCAN": -0.021, "PBEsol": 0.008}, "spin_in_its_sphere_in_HSE06": {"s": -0.003, "p": -0.015}, "isotropic_a_MHz": {"HSE06": -8.35, "DD-PBE0": -5.99, "r²SCAN": -8.24, "PBEsol": 3.9}, "core's_part_of_a_in_HSE06_MHz": 1.5, "axial_b_MHz": {"HSE06": -1.41, "DD-PBE0": -1.1, "r²SCAN": -1.37, "PBEsol": 0.48}, "principal_values_in_HSE06_MHz": [-11.2, -7.01, -6.86], "axis_of_b_in_HSE06": "0.61 -0.54 -0.58"}], "zero_field_splitting": {"about": "It's for H = D(Sz² − S(S+1)/3) + E(Sx² − Sy²), and has only the electrons' magnetic dipole interaction, in one spin-polarised determinant. That leaves out spin–orbit coupling, which matters beside heavier atoms, or where two spins share one atom or a diatomic. It isn't corrected for spin contamination, which can change it by tens of per cent. A D or an E under about 150 MHz can be wholly the supercell's, and where E is near D/3, D's sign means little. Unless symmetry makes it zero, a small E beside a large D is rough, and is given only as a bound. It missed its check against 8 measured centres in diamond, SiC and h-BN: HSE06's median error in D's size was 42%, with 6 too large, and PBEsol's was 23%.", "D_MHz": {"HSE06": 5105, "DD-PBE0": 3706, "r²SCAN": 4368, "PBEsol": 682}, "size_of_E_MHz": {"HSE06": 350, "DD-PBE0": 347, "r²SCAN": 497, "PBEsol": 83}, "axis_in_HSE06": "0.00 0.71 0.71"}, "agreement_between_methods": {"about": "Each is against HSE06. The overlap is 1 − Σ|s − s′|/Σ(|s| + |s′|) over all atoms, and is 1 where their spins are the same. The counts and the mean are over the shells above that have a principal value of 5 MHz or more in HSE06, and the mean is of the changes' sizes, in the principal value whose axis lies nearest to that of HSE06's largest.", "DD-PBE0": {"overlap_of_the_atoms'_spins": 0.93, "shells_with_the_same_sign_of_a": "8 of 8", "same_strongest_shell": true, "mean_change_in_the_largest_principal_value_percent": 14}, "r²SCAN": {"overlap_of_the_atoms'_spins": 0.97, "shells_with_the_same_sign_of_a": "8 of 8", "same_strongest_shell": true, "mean_change_in_the_largest_principal_value_percent": 6}, "PBEsol": {"overlap_of_the_atoms'_spins": 0.54, "shells_with_the_same_sign_of_a": "6 of 8", "same_strongest_shell": true, "mean_change_in_the_largest_principal_value_percent": 72}}, "host_crystal": {"space_group": "Fd-3m", "primitive_cell_Å": ["0.0000 1.7799 -1.7799", "-1.7799 -1.7799 0.0000", "0.0000 1.7799 1.7799"], "supercell_matrix": [[-3, 0, 3], [-3, 0, -3], [-3, -6, -3]], "nearest_image_Å": 10.7}, "run_times": ["a rough start in PBEsol or PBEsol+U, an HSE06 relaxation, and the couplings in HSE06 and then in the three other methods, in VASP (214 atoms): 1,533 s on 16 vCPUs (Intel Xeon).", "a rough start in PBEsol or PBEsol+U and an HSE06 relaxation of the other state, in VASP (214 atoms): 1,195 s on 16 vCPUs (AMD EPYC)."]}